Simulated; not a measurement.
{"formula": "Ho(OH)3", "space_group": "P6_3/m", "property": "lattice thermal conductivity", "of": {"temperature_K": 600}, "method": {"name": "the phonons' Boltzmann equation with three-phonon, four-phonon and isotope scattering, and wave-like tunnelling between branches, on forces from r²SCAN", "program": "Our DFT code, phono3py 4.13 and FourPhonon 1.3, with our own scripts for the force constants", "known_error": "In our tests near 300 K, some in PBEsol, crystals that were too anharmonic for this method or had imaginary modes came out at 0.3 to 4 times the measured value."}, "notes": ["Wavevectors q are in the reciprocal axes of the conventional cell.", "Our tests of these vibrations against measurement had no crystal with a partly filled 4f shell in the core.", "The remaining notes are on the crystal's structure and ground state.", "Ho is calculated as trivalent, with its 4f electrons held in the core, so their moment and levels are left out. Its PAW file is pslibrary's, regenerated with an added f projector that was set by agreement with VASP.", "The gap in r²SCAN is usually too narrow, but the 4f levels that are left out, above all Pr's and Tb's, can really lie inside a wide gap, and make the real one narrower still."], "caution": "Some of these results are doubtful; see the notes after them.", "structure": {"cell": {"a": 6.231, "c": 3.501}, "sites": [["Ho", "2c", "1/3", "2/3", 0.25], ["O", "6h", 0.396, 0.0842, 0.25], ["H", "6h", 0.2764, 0.1389, 0.25]], "relaxed_in": "r²SCAN", "starting_structure": "a measured one from the Crystallography Open Database"}, "values": {"conductivity_W_per_m_K": null}, "ground_state": {"method": "r²SCAN", "program": "our DFT code", "energy_above_hull_meV_per_atom": 0, "magnetic_order_without_4f_moments": "none"}, "notes_on_the_results": {"notes": ["The conductivity isn't settled, since at 600 K the calculated widths of its phonons are on average 96.7% of their frequencies, counting none as over 100%, and we trust this perturbation theory only up to 8%. Without four-phonon scattering, whose calculated rates are unsure once they are so high, the mean width would be 12.0%. The fitted force constants give no imaginary phonon.", "The solution itself came to 1.48 W/(m K), as a mean over directions. That and the figures below may be far off, and count as no values. In our tests, crystals that were too anharmonic mostly came out at 0.4 to 0.9 times their measured conductivities, but CuI at 4 times. The force constants were fitted to the forces in 86 randomly displaced supercells, with Born charges found by perturbation theory in our DFT code with r²SCAN.", "By direction, the solution came to 2.07 W/(m K) in the plane of a and b, and 0.29 along c.", "The heat capacity is 3.85 MJ/(m³ K). In displacements as large as classical thermal motion's, the cubic forces are 26% of the harmonic ones. The strongest bonds set that figure, which says little of a loosely held atom. Over all the modes, most of which carry little heat, the phonons' widths are on average 96.7% of their frequencies, and would be 12.0% without four-phonon scattering. Four-phonon collisions make 82% of the scattering of those that carry the heat.", "Half of the heat is carried by phonons below 56 cm⁻¹, and nine tenths below 231, in a spectrum that reaches 3801 and whose widest gap runs from 840 to 3784. Half is carried by free paths of over 1.4 nm, in modes that hold 0.15% of the heat capacity. Half is carried by phonons that are faster than 3.1 km/s, and half by those that live longer than 0.44 ps. These medians follow whichever modes still carry the heat, so more scattering can raise them. Those figures are of the mean over directions. In the worst one, half of the heat is carried by modes that hold 0.84% of the heat capacity, and the carriers' velocities have a median component that way of 2.5 km/s, and their lifetimes a median of 0.04 ps. In the best, those are 0.05%, 2.2 km/s and 0.80 ps.", "By frequency, in steps of 50 cm⁻¹ from zero, the shares of the heat are 49, 24, 11, 4, 2, 3 and 2%, with 4% above 350. By branch, counted from the lowest at each wavevector, the first 6 carry 15, 6, 53, 4, 7 and 4%, and the other 36 together 11%.", "These are the 8 modes with the largest shares of the heat on this mesh of 539 wavevectors, each with its number of equivalent wavevectors, its frequency, speed and lifetime, and their joint share: branch 3 at q = (1/7, 0, 0), ×6, 39 cm⁻¹, 4.2 km/s, 1.8 ps, 28.3%; branch 1 at q = (1/7, 0, 0), ×6, 21 cm⁻¹, 2.2 km/s, 2.4 ps, 11.0%; branch 3 at q = (0, 0, 1/11), ×2, 48 cm⁻¹, 5.5 km/s, 0.45 ps, 4.5%; branch 3 at q = (1/7, 1/7, 0), ×6, 62 cm⁻¹, 3.2 km/s, 0.63 ps, 4.4%; branch 3 at q = (2/7, 0, 0), ×6, 72 cm⁻¹, 3.2 km/s, 0.63 ps, 4.1%; branch 3 at q = (1/7, 0, 1/11), ×12, 59 cm⁻¹, 4.5 km/s, 0.11 ps, 3.7%; branch 2 at q = (1/7, 1/7, 1/11), ×12, 45 cm⁻¹, 2.5 km/s, 0.17 ps, 1.3%; branch 3 at q = (1/7, 2/7, 0), ×6, 86 cm⁻¹, 2.4 km/s, 0.38 ps, 1.2%. The modes nearest Γ also stand for the longer waves that the mesh misses, so their shares, and those of the lowest frequencies, depend on the mesh. The four-phonon rates are sampled at random, so the lifetime and share of a mode that is scattered mostly that way can be far off.", "It would be 84% higher without four-phonon scattering, the same with one isotope of each element, and the same by relaxation times. Tunnelling between modes gives 95% of it, or 1.4 W/(m K), which is left out of the shares of the heat above. In grains of 100 nm, whose walls scatter every phonon, it is 1.48 W/(m K), or 100% as much. That includes 1.4 W/(m K) of tunnelling, which was calculated again with the walls' scattering added to the modes' widths. Of the heat in those grains, tunnelling aside, half is carried below 59 cm⁻¹ and nine tenths below 243, and the lowest three branches carry 73%. With tunnelling, the conductivity within such a grain is 2.07 W/(m K) along a, 2.07 along b and 0.29 along c. Tunnelling isn't calculated again for the mean values without four-phonon scattering and with one isotope of each element, but is held at 1.4 W/(m K).", "By the fitted force constants, the lowest optical mode at Γ is 116 cm⁻¹, moving the atoms mostly along c, with 98% of its kinetic energy on Ho; and the lowest mode of the waves that double the cell, at M, is 49 cm⁻¹, moving the atoms mostly perpendicular to c, with 78% of its kinetic energy on Ho and 21% on O. A mode can be low because its atoms are heavy, so these shares needn't show which atom is held most loosely.", "At 600 K its phonons are strongly damped. Heat then also shifts their frequencies, which is left out, and can change the value by a third or more. The widths and the four-phonon share may be too high, and the conductivity too low, since the crystal has stiff bonds, with phonons up to 3801 cm⁻¹, and where such bonds swing, as in a molecular ion, this method can overstate four-phonon scattering. The 4f levels of Ho, which scatter phonons and hold heat in a real crystal, are left out. Hydrogen's zero-point motion is large, and its effect on the force constants is left out. In our test, r²SCAN gave LiH 1.5 times its measured conductivity, and NaH 3 times a pressed pellet's.", "A separate calculation of its harmonic spectrum, by frozen waves, found no imaginary mode at its own wavevectors.", "The remaining notes are on the crystal's structure and ground state.", "Learned potentials relaxed some other structures of this formula and put them higher, and DFT didn't calculate them, so one may still be lower."]}, "run_times": {"this_property": ["Drawing of randomly displaced supercells: 2 s on 4 vCPUs (AMD EPYC).", "Our DFT code, r²SCAN single point, 52 runs: from 9 s (42 atoms, 2×2×2 k-mesh) to 17 s (56 atoms, 2×2×2 k-mesh) on 4 vCPUs (AMD EPYC), summing to 11 min.", "Our DFT code, r²SCAN single point, 38 runs (70 atoms): from 6 s to 12 s (both of those: 2×2×2 k-mesh) on 16 vCPUs (AMD EPYC), summing to 5.2 min.", "Our DFT code, r²SCAN DFPT permittivity and Born charges with their ground state (14 atoms, 112 k-points): 23 s on 16 vCPUs (AMD EPYC).", "phono3py and FourPhonon, phonon Boltzmann transport with three-phonon scattering and randomly sampled four-phonon processes, after a fit of force constants to given forces (14 atoms, 539 three-phonon q-points): 2.7 min on 16 vCPUs (AMD EPYC).", "Together these used 2.9 vCPU-hours."]}}